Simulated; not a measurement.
{"formula": "RbAuH2", "space_group": "I4/mcm", "property": "refractive index and optical absorption", "method": {"name": "r²SCAN by independent particles, moved to HSE06's gap, without excitons, local fields, phonons or spin–orbit coupling", "program": "dft", "known_error": "In our tests on 54 crystals with direct gaps over 1.2 eV, it missed the refractive index measured below the gap by 3% on average, while Abbe numbers were about a quarter too high, and absorption near the edge was often only half the measured."}, "notes": ["If p, d or f levels of Au form a band edge, spin–orbit coupling mixes them, which can shrink the spread between polarisations.", "The onsets share the error of HSE06's gap. In our tests on 150 semiconductors to which it gave 1 to 4 eV, HSE06 missed the measured gap by 0.3 eV on average, and was up to about 1 eV too narrow in ionic ones.", "Coordinates of k are in the reciprocal axes of the conventional cell.", "The remaining notes are on the crystal's structure and ground state.", "The gap in r²SCAN is typically 20 to 30% too narrow, by our tests."], "caution": "Some of these results are doubtful; see the notes after them.", "structure": {"cell": {"a": 6.388, "c": 7.652}, "sites": [["Rb", "4a", 0, 0, 0.25], ["Au", "4d", 0, 0.5, 0], ["H", "8h", 0.1824, 0.6824, 0]], "relaxed_in": "r²SCAN", "starting_structure": "a calculated one, made by putting other elements into a structure from the Materials Project or the Crystallography Open Database and relaxing it with the learned potential PET-OMat"}, "values": {"refractive_index_at_long_wavelengths": 2.05, "electronic_permittivity": 4.18, "refractive_index_at_589_nm": 2.16, "refractive_index_at_589_nm_by_polarisation": {"across c": 2.14, "along c": 2.2}, "birefringence_at_long_wavelengths": 0.005, "birefringence_at_589_nm": 0.052, "abbe_number": null, "onset_of_direct_absorption_at_1_per_μm_eV": 3.34, "onset_above_band_gap_eV": 1.19, "onset_of_direct_absorption_at_10_per_μm_eV": 3.75, "direct_absorption_at_589_nm_per_μm": 0, "efficiency_of_an_ideal_solar_cell_0.5_μm_thick_by_direct_absorption_percent": 1.2}, "ground_state": {"method": "r²SCAN", "program": "dft", "energy_above_hull_meV_per_atom": 0, "magnetic_order": "none"}, "notes_on_the_results": {"notes": ["Every transition is moved up by 0.59 eV, which makes the least direct gap 3.34 eV, as in HSE06. The band gap in HSE06 is 2.16 eV, and without phonons nothing is absorbed between the two.", "The transition across r²SCAN's least direct gap, at the zone-boundary point k = (0, 0, 1), is allowed: its Kane energy 2|p|²/m is 4.04 eV, as a mean over polarisations (0.00 across c and 12 along c).", "Some polarisation reaches 1 per μm at 3.34 eV, and at 3.90 eV all of them do, a spread of 0.56 eV. By axis, it is first reached at 3.90 eV across c and 3.34 eV along c.", "Up to 10 eV, the mean ε₂, smoothed by 0.1 eV, has a peak of 8.5 at 4.8 eV.", "The mean index rises by 0.1017 from 656 to 486 nm, for an Abbe number of 11.4, which doesn't count, since with phonons the crystal would absorb some of that light across its indirect gap.", "Sunlight (AM1.5G) offers 11.4 mA/cm² above the band gap of 2.16 eV, of which a film 500 nm thick on a mirror, with no reflection at its front, absorbs 0.7 by direct transitions. With only the radiative loss of a perfect absorber with that gap, a film's efficiency would be 1.2%. With so indirect a gap a real film also absorbs with a phonon's help, as silicon does, and could be far more efficient.", "Spin–orbit coupling, which is left out, narrows the least direct gap by 0.22 eV, and may move the onsets by as much.", "The remaining notes are on the crystal's structure and ground state.", "Learned potentials relaxed some other structures of this formula and put them higher, and DFT didn't calculate them, so one may still be lower."]}, "run_times": {"this_property": ["HSE06 single point with band energies (8 atoms, 75 k-points, bands at 2 k-points): 10 s on 16 vCPUs (AMD EPYC).", "r²SCAN single point with independent-particle optics (8 atoms, 5×5×5 k-mesh, 61 bands, k·p interpolation between the k-points): 28 s on 4 vCPUs (AMD EPYC).", "r²SCAN single point with independent-particle optics (8 atoms, 5×5×5 k-mesh, 1 k-point for the optics, 15 empty bands): 6 s on 4 vCPUs (AMD EPYC).", "Together these used 4.9 vCPU-minutes."]}}